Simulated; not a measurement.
{"formula": "Al2O3", "space_group": "R-3c", "property": "point defect", "of": {"defect": "Be on Al's site"}, "method": {"name": "r²SCAN supercell at one k-point, searched from several starting structures in PBEsol, corrected for its size, and set against HSE06's band edges, with the energies of the states that are stable or nearly so from a larger supercell of 190 atoms", "program": "VASP 6.6.1, with our DFT code for the band edges and the permittivity, and pydefect 0.10.1 for the correction", "known_error": "Twenty-four acceptors' levels were 0.26 eV from measured ones on average, and mostly too deep, and localised holes were up to 0.8 eV too deep; formation energies were 0.5 eV off for Schottky and Frenkel pairs, nearly all in halides, and a like calculation of neutral oxygen vacancies was 0.8 eV off; those tests had no larger supercell, with which 21 acceptors' error fell from 0.22 to 0.16 eV."}, "notes": ["Charges from +3 to −1 were calculated, in a supercell of 80 atoms whose images lie 9.5 Å apart. There, at one mean-value k-point, away from Γ, VASP relaxed 28 defect structures with PBEsol, and then, with r²SCAN, the best at each charge that the defect held. A relaxation stops, often at its first step in the second functional, once it is predicted to gain under 4 meV more in the first or 8 meV in the second, and that gain is counted. One that runs out of steps may have up to 50 meV left. The size correction (after Kumagai and Oba) uses a static permittivity of 9.3 to 11.3 by axis.", "This Be has no valence electron left to give once the defect's charge is −1, so at +3 the further holes are on the host's atoms, some of which may have formed a new bond. Only the nearest neighbours are listed, so longer bonds may be left out. HSE06 often makes so wide a gap too narrow, by a few tenths of an eV or, in the widest, by over 2 eV, so levels may lie further from one edge or both than is given, and one just inside the true gap may be missed. The edges' error also passes into the formation energies of charged states, and of those with a shallow or localised carrier.", "The remaining notes are on the crystal's structure and ground state.", "The gap in r²SCAN is typically 20 to 30% too narrow, by our tests."], "caution": "Some of these results are doubtful; see the notes after them.", "values": {"host_band_gap_eV": 8.09, "stable_charges": [3, 0, -1], "transition_levels": [{"charges": "+3/0", "above_valence_band_eV": null, "below_conduction_band_eV": null}, {"charges": "0/-1", "above_valence_band_eV": 2.13, "below_conduction_band_eV": 5.96, "kind": "hole localised at the defect"}], "formation_energy_with_fermi_level_at_valence_band_top_eV": {"+3": 1.97, "+2": 2.17, "+1": 2.41, "0": 2.25, "-1": 4.38}, "formation_energy_with_fermi_level_in_mid_gap_eV": 0.34, "growth_for_these_energies": {"favours_the_defect": "most", "chemical_potentials_from_elements_at_0_K_eV": {"Be": -4.99, "Al": -6.62}, "in_equilibrium_with": ["O₂ gas at 1000 K and 1 bar", "solid BeAl₂O₄ from the Materials Project"]}, "unpaired_electrons": {"+3": 0, "0": 1, "-1": 0}, "capture_of_a_carrier": {"charge_before": 0, "captures": "electron", "zero_phonon_line_eV": 5.96, "relaxation_energy_eV": 1.41, "mean_phonon_energy_meV": 79, "huang_rhys_factor": 17.8, "classical_barrier_to_nonradiative_capture_eV": 3.66, "emission_peak_if_radiative_eV": 4.55, "emission_width_at_300_K_eV": 0.83}}, "structure": {"cell": {"a": 4.759, "c": 12.995}, "sites": [["Al", "12c", 0, 0, 0.1481], ["O", "18e", 0.3064, 0, 0.25]], "relaxed_in": "r²SCAN", "starting_structure": "a measured one from the Crystallography Open Database"}, "ground_state": {"method": "r²SCAN", "program": "our DFT code", "energy_above_hull_meV_per_atom": 0, "magnetic_order": "none"}, "notes_on_the_results": {"notes": ["Aligned by the mean electrostatic potential, HSE06's valence-band top lies 0.89 eV below r²SCAN's, and its conduction-band bottom 0.05 eV above r²SCAN's, whose gap is 7.16 eV with the supercell's settings. Unless it is said below, a deep level stays put while those edges move, so its depth changes by that edge's shift.", "With r²SCAN, VASP also relaxed the states that are stable or nearly so in a larger supercell, of 190 atoms whose images lie 12.7 Å apart, and corrected them likewise. That changed their energies by +0.03 eV at +3, +0.04 eV at +2, +0.06 eV at +1, +0.01 eV at 0 with the hole trapped and −0.02 eV at −1. The results include those changes, while the structures, the relaxation that follows a capture and any other state's energy are the first cell's. Counting from the valence-band top, the first cell alone gave (+3/0) unsettled at 0.10 eV; (0/−1) at 2.16 eV.", "The level (+3/0) isn't settled, since if the localised hole comes out too deep, it comes out too near the valence band. The crossing (+3/−1) doesn't depend on that, and lies 0.60 eV above the valence-band top. At the level (0/−1) the hole is localised on a single O (one with 3 Al neighbours). Its energy is taken from the orbital that it empties, in the distorted cell with that orbital filled, since r²SCAN would spread it out, and moves with the valence-band top from r²SCAN to HSE06.", "At a charge of −1, it has 3 O at 1.65 Å, where Al had 6 O at 1.86 to 1.97 Å, and lies 0.5 Å off the site. At a charge of +3, it has 4 O at 1.56 to 1.70 Å, where Al had 6 O at 1.86 to 1.97 Å, and lies 0.8 Å off the site, and one O atom has moved 1.5 Å towards the defect's site. At a charge of 0 the defect has the localised hole. 78% of its orbital is on one O, with 9% on another O nearby. The first O's 3 bonds to Al, of 1.79 to 1.88 Å, lengthen by between 0.07 and 0.13 Å. Farther out, one Be at 2.38 Å moves most, by 0.26 Å outwards.", "At a charge of +1 it or the atoms near it can rearrange, but the best such structure that was found misses being stable by 0.26 eV where it comes nearest: it has 4 O at 1.61 to 1.77 Å, where Al had 6 O at 1.86 to 1.97 Å, and lies 0.5 Å off the site, and one O atom has moved 0.9 Å off its site.", "At a charge of 0 the defect can capture an electron from the conduction-band bottom, which frees 5.96 eV. The atoms then move, by 1.6 amu^½ Å in mass-weighted distance, and give 1.41 eV to phonons, so the emission peaks at 4.55 eV. Of that relaxation, 0.47 eV is the correction for the cell's size, mostly for the ions' polarisation beyond it. The motion and its forces are only those within the cell. By the forces that set off that motion, the phonons' mean energy is 79 meV, and so the Huang–Rhys factor is 18. That makes the band 0.79 eV wide at half its height in the cold, and 0.83 eV at 300 K. The two states' parabolas cross 3.7 eV up, which is the classical barrier to capture without light. Any error in HSE06's gap passes into these energies. Stiff modes rule the phonons' mean energy, so the Huang–Rhys factor is a lower bound. In our tests in GaN, this method's emission peaks were 0.15 to 0.9 eV too low.", "By this method a hole also traps itself in the perfect crystal, by 0.81 eV, so no more than the rest of its depth binds it to the defect.", "These numbers aren't settled, and are only for information. Counted from the valence-band top, the runs put the level (+3/0) at 0.10 eV.", "O₂ is taken as no richer than at 1000 K and 1 bar, and all else is at 0 K. With the Fermi level less than 3.71 eV below the conduction-band bottom its energy is below zero, so it would form until it had pushed the Fermi level back."]}, "run_times": {"this_property": ["Our DFT code, r²SCAN single point (10 atoms, 100 k-points): 6 s on 4 vCPUs (Intel Xeon).", "Our DFT code, HSE06 single point with band energies (10 atoms, 4×4×4 k-mesh, bands at 1 k-point): 9 s on 16 vCPUs (AMD EPYC).", "Our DFT code, r²SCAN single point with band energies (10 atoms, 6×6×6 k-mesh, bands at 4 k-points): 5 s on 4 vCPUs (Intel Xeon).", "Our DFT code, r²SCAN DFPT Γ-point phonons, permittivity and Born charges with their ground state (10 atoms, 100 k-points, 100-point k-mesh for the density and further k-points of its own for the field's response): 9 s on 16 vCPUs (AMD EPYC).", "pydefect, finite-size charge corrections, 38 runs: 1 to 3 s each on 4 vCPUs, summing to 86 s.", "Its runs, timed or not, include those on the perfect crystal, and any on an element, but not those behind its hull of competing phases."]}}